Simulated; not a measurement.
{"formula": "KCeHgCl6", "space_group": "P-31c", "property": "magnetic ground state among collinear orders", "method": {"name": "r²SCAN+rVV10", "program": "dft", "known_error": "On compounds of Ce, Yb and the actinides in our tests, it told rightly whether a magnet has a net moment or is an antiferromagnet in 29 of 41, and gave moments to 30 of 43 that have no magnetic order. Its competing phases and elements may have used any of our builds. Put on one zero, their energies agreed within 0.13 meV per atom in nine of ten, but about one magnetic run in fifty ended in another state."}, "notes": ["The moments are spins alone, and a site's is that within a sphere whose radius is about 0.4 of its atom's shortest bond.", "The values with spin–orbit coupling rest on a further run, with no atom moved and the spins started along c. All the others leave it out. A small change in Ce's spin doesn't show that the coupling matters little.", "r²SCAN leaves the 4f electron of trivalent Ce at the Fermi level, which can make an insulator a metal. A partly filled 4f shell has several states in r²SCAN, and a calculation can end in one that is up to 0.1 eV per atom above the lowest.", "The moment on Ce is the spin alone, without the orbital moment, which opposes the spin and is usually larger."], "caution": "Some of these results are doubtful; see the notes after them.", "structure": {"cell": {"a": 7.01, "c": 13.153}, "sites": [["K", "2b", 0, 0, 0], ["Ce", "2c", "1/3", "2/3", 0.25], ["Hg", "2d", "2/3", "1/3", 0.25], ["Cl", "12i", 0.009, 0.3716, 0.6307]], "relaxed_in": "r²SCAN+rVV10", "starting_structure": "a calculated one from the Alexandria database"}, "values": {"magnetic_order": "antiferromagnetic", "kind_of_order_is_decided_in_this_method": false, "net_moment_μB_per_formula_unit": 0.0, "site_moments_μB": {"Ce": [0.99, -0.99]}, "with_spin_orbit": {"sizes_of_spin_moments_μB": {"Ce": 0.98}}, "without_it_on_the_same_k_points": {"sizes_of_spin_moments_μB": {"Ce": 0.99}}, "list_of_orders": [{"order": "the ground state's order (spins opposed in 2/3 of the Ce–Ce pairs at 7.01 Å and half at 7.72 Å)", "energy_meV_per_magnetic_atom": -216}, {"order": "spins opposed in 2/3 of the Ce–Ce pairs at 7.01 Å and 1/3 at 7.72 Å", "energy_meV_per_magnetic_atom": -183}, {"order": "spins opposed in 2/3 of the Ce–Ce pairs at 7.01 Å and 2/3 at 7.72 Å", "energy_meV_per_magnetic_atom": -183}, {"order": "spins opposed in none of the Ce–Ce pairs at 7.01 Å and half at 7.72 Å", "energy_meV_per_magnetic_atom": -38}, {"order": "parallel spins", "energy_meV_per_magnetic_atom": 0}]}, "ground_state": {"method": "r²SCAN+rVV10", "program": "dft", "energy_above_hull_meV_per_atom": 78}, "notes_on_the_results": {"notes": ["By their coarse meshes of k-points, the list's energies can be several meV off.", "The magnetic order is undecided, since the states that were compared may fill their orbitals differently. The values are for the one that ends lowest. Spins are opposed in 2/3 of the Ce–Ce pairs at 7.01 Å and in half at 7.72 Å. The spins form (101) layers 0.9 to 4.6 Å apart, two up and two down. With its spins parallel, the net moment is 1.00 μB per formula unit, which counts the spin outside the spheres too.", "This is the lowest state found from seven collinear starts. The list's distances and energies, per Ce, are from rougher runs with fewer k-points, on the structure relaxed from parallel spins. With the full k-points, and relaxed only where that promised a gain, this state lies 216 meV per Ce below parallel spins. Relaxing this order promised next to no gain, so its structure is the one to which the parallel start relaxed. The list leaves out further states, from +70 up. In the list, the state at −38 is a metal.", "In our runs on such 4f spins, the parallel order and the best opposed one mostly lie within a few meV, so a difference this large probably comes from another filling of the 4f orbitals. So the order is in doubt.", "Beside the open 4f shell of trivalent Ce, the gap in r²SCAN+rVV10 usually opens at the 4f levels, and one of this size was typically a third of HSE06's in our tests."]}}